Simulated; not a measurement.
{"formula": "Hf4Ti2In3N3", "space_group": "C2/c", "property": "plasma frequency and Fermi velocity", "method": {"name": "r²SCAN", "program": "The DFT code and BoltzTraP2 26.3.1", "known_error": "In our tests on 28 metals, its plasma frequencies missed the measured ones by 13% in the median and were mostly too high, most of all in the magnets Fe and FeSn, at 1.7 and 2.6 times the measured."}, "notes": ["BoltzTraP2 interpolated the bands from 3282 irreducible k-points. The sums over the Fermi surface are at 300 K, without spin–orbit coupling. The plasma frequency is Drude's, unscreened. All electrons are taken to have one mean free path λ, which isn't calculated. Correlations that make electrons heavier are left out."], "values": {"plasma_frequency_eV": 3.04, "rms_fermi_velocity_1e5_m_per_s": 3.7, "resistivity_times_mean_free_path_1e-16_ohm_m2": 21.1, "lowest_plasma_frequency_eV": 2.83, "highest_plasma_frequency_eV": 3.14, "resistivity_times_mean_free_path_along_best_axis_1e-16_ohm_m2": 20.5, "resistivity_times_mean_free_path_along_worst_axis_1e-16_ohm_m2": 21.5}, "structure": {"cell": {"a": 9.545, "b": 5.514, "c": 14.896, "beta": 102.33}, "sites": [["Hf", "8f", 0.1117, 0.0836, 0.0853], ["Hf", "8f", 0.2218, 0.083, 0.4148], ["Ti", "8f", 0.057, 0.4171, 0.9218], ["In", "4e", 0, 0.9031, 0.25], ["In", "8f", 0.16, 0.4233, 0.2499], ["N", "4c", 0.25, 0.25, 0], ["N", "8f", 0.0824, 0.2523, 0.5]], "relaxed_in": "r²SCAN", "starting_structure": "a calculated one from the Open Quantum Materials Database"}, "ground_state": {"method": "r²SCAN", "program": "dft", "energy_above_hull_meV_per_atom": 13, "magnetic_order": "none"}, "notes_on_the_results": {"notes": ["The plasma frequency is 3.14 eV at 5° from a, 3.13 along b and 2.83 at 5° from the normal to the ab plane, with a root mean square of 3.04. On their own k-mesh, these sums have 0.41 states per eV and atom at the Fermi level.", "The resistivity times λ is 20.5 × 10⁻¹⁶ Ω m² at 13° from c, 21.2 along b and 21.5 at 13° from the normal to the bc plane, with a harmonic mean of 21.1."]}, "run_times": {"this_property": ["r²SCAN single point with band energies, 11 runs (24 atoms, 120 k-points): from 30 s (bands at 61 k-points) to 5.3 min (bands at 1,094 k-points) on 16 vCPUs, summing to 31 min.", "BoltzTraP2, band interpolation and Boltzmann transport, 4 runs (24 atoms, 10 bands): from 2 s (61 irreducible k-points) to 11 s (1,175 irreducible k-points) on 4 vCPUs (Intel Xeon), summing to 20 s.", "BoltzTraP2, band interpolation and Boltzmann transport (24 atoms, 10 bands, 3,282 irreducible k-points): 27 s on 32 vCPUs (Intel Xeon).", "Together these used 8.5 vCPU-hours."]}}